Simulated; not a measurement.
{"formula": "Sc2WO6", "space_group": "P4_2/mnm", "property": "point defect", "of": {"defect": "Zr on Sc's site"}, "method": {"name": "HSE06 supercell at one k-point, with the atoms held where r²SCAN left them after a search in PBEsol, and corrected for its size", "program": "VASP 6.6.1, with our DFT code for the band gap and the permittivities, and pydefect 0.10.1 for the correction"}, "notes": ["Charges from +1 to −1 were calculated, in a supercell of 72 atoms whose images lie 9.5 Å apart. There, at one mean-value k-point, away from Γ, VASP relaxed ten defect structures with PBEsol, and then, with r²SCAN, the best at each charge that the defect held. A relaxation stops, often at its first step in the second functional, once it is predicted to gain under 4 meV more in the first or 8 meV in the second, and that gain is counted. One that runs out of steps may have up to 50 meV left. The size correction (after Kumagai and Oba) uses a static permittivity of 34.", "Only the nearest neighbours are listed, so longer bonds may be left out.", "In such a compound of W, HSE06's gap may be too wide as well as too narrow, and the levels' depths err with it.", "The remaining notes are on the crystal's structure and ground state.", "The gap in r²SCAN is typically 20 to 30% too narrow, by our tests.", "With spin–orbit coupling a gap in r²SCAN is usually too narrow, so it needn't be nearer the real one than the gap without."], "caution": "Some of these results are doubtful; see the notes after them.", "structure": {"cell": {"a": 4.755, "c": 9.333}, "sites": [["Sc", "4e", 0, 0, 0.3336], ["W", "2a", 0, 0, 0], ["O", "4f", 0.2875, 0.2875, 0], ["O", "8j", 0.3102, 0.3102, 0.347]], "relaxed_in": "r²SCAN", "starting_structure": "a calculated one from the Alexandria database"}, "values": {"host_band_gap_eV": 3.93, "stable_charges": [1, 0], "further_charges_may_be_stable": true, "transition_levels": [{"charges": "+1/0", "above_valence_band_eV": 3.28, "below_conduction_band_eV": 0.65}]}, "ground_state": {"method": "r²SCAN", "program": "our DFT code", "energy_above_hull_meV_per_atom": 9, "magnetic_order": "none"}, "notes_on_the_results": {"notes": ["VASP then ran HSE06 on two of the defect's structures and on the perfect cell, with the atoms held. Those are the states that were stable in r²SCAN or might become so, with any other spin that lay lowest in PBEsol but that neither of the two could hold, and the hybrid hasn't tested any other charge. The valence-band top is the perfect cell's highest level, moved by r²SCAN's step from its k-point to the true top, and the gap of 3.9 eV is HSE06's by our DFT code. These values leave out spin–orbit coupling, which narrows the ground state's gap by 0.10 eV.", "As the Fermi level rises through the gap, the defect's charge goes from +1 to 0. (+1/0) lies 3.28 eV above the valence-band top and 0.65 eV below the conduction-band bottom. No negative state was found to be stable in the gap (but no starting structure put a second electron into the first one's distortion).", "Counting from the valence-band top, the study from r²SCAN's energies, in the same gap, has (+1/0) at 3.17 eV. That study's energy at a charge of 0 isn't plain r²SCAN's, whose self-interaction tends to spread a carrier. The trapped electron's energy is taken from its orbital, as calculated in the same structure without that carrier.", "At a charge of +1, it has 6 O at 2.07 to 2.12 Å, where Sc had 6 O at 2.10 Å. At a charge of 0, with one unpaired electron and 81% of the atoms' spin on one W, it has 6 O at 2.05 to 2.11 Å, where Sc had 6 O at 2.10 Å.", "With self-interaction taken out, the study in r²SCAN traps an electron 0.77 eV from the conduction-band bottom, at a charge of 0. Methods can differ by half an eV or more on such a carrier, even on one structure.", "Where Zr has a partly filled d or f shell, its levels are less sure, since its structures and spins come from semilocal functionals, and a hybrid too can misplace such a shell. At a charge of −1 the extra electrons spread widely from each of the search's usual starting structures that settled in PBEsol, whose conduction band lies too low. So four distorted starting structures were relaxed again at a k-point where that band lies 0.13 eV higher. None gave a settled structure with those electrons localised in the gap. A DX centre isn't ruled out.", "The remaining notes are on the crystal's structure and ground state.", "The crystal lies 9 meV per atom above another structure of this formula, one built by analogy with a form of Sc₂TeO₆, in space group P321."], "on_the_method": {"known_error": "Twenty donors' levels were 0.13 eV from measured ones on average, but the eight deeper than 0.1 eV were 0.3 off and the worst 1.2."}}, "run_times": {"this_property": ["Our DFT code, r²SCAN single point (18 atoms, 75 k-points): 6 s on 4 vCPUs (AMD EPYC).", "Our DFT code, HSE06 single point with band energies (18 atoms, 75 k-points, bands at 3 k-points): 92 s on 16 vCPUs (AMD EPYC).", "Our DFT code, r²SCAN single point with band energies (18 atoms, 108 k-points, bands at 4 k-points): 9 s on 4 vCPUs (AMD EPYC).", "Our DFT code, r²SCAN DFPT Γ-point phonons, permittivity and Born charges with their ground state (18 atoms, 64 k-points, further k-points of its own for the field's response): 36 s on 16 vCPUs (AMD EPYC).", "pydefect, finite-size charge corrections, 18 runs: 2 to 4 s each on 4 vCPUs (AMD EPYC), summing to 57 s.", "Its runs, timed or not, include those on the perfect crystal, and the semilocal search for the defect's structures."]}}